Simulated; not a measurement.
{"formula": "YAl7N8", "space_group": "Cm", "property": "Seebeck coefficient against doping and temperature", "of": {"carriers": "holes"}, "method": {"name": "Boltzmann equation at a constant relaxation time, on r²SCAN's bands with spin–orbit coupling", "program": "The DFT code and BoltzTraP2 26.3.1"}, "notes": ["BoltzTraP2 interpolated the bands from 139 k-points that symmetry leaves distinct, and misses further points near the edges by about 1 meV.", "Each mass is that of one parabolic band with as many holes and the same conductivity or Seebeck coefficient.", "The values without an axis are for grains of all orientations side by side. In so low a symmetry the axes are the conductivity's principal ones, which are found anew at each doping and temperature.", "While one sign of carrier conducts, the coefficient depends on how the relaxation time changes with energy, and not on its length. The second set of values has scattering in proportion to the density of states, which in doped crystals missed measurements by more, nearly always falling short, and sometimes had the wrong sign.", "Doping only moves the Fermi level in the static crystal's bands, which is crude at 10²¹ per cm³. Phonon drag and polarons are left out, and whether the crystal can be so doped or so heated isn't calculated.", "The remaining notes are on the crystal's structure and ground state.", "The gap in r²SCAN is typically 20 to 30% too narrow, by our tests."], "caution": "Some of these results are doubtful; see the notes after them.", "structure": {"cell": {"a": 10.182, "b": 6.377, "c": 7.505, "beta": 132.21}, "sites": [["Y", "2a", 0, 0, 0], ["Al", "2a", 0.0957, 0, 0.6747], ["Al", "2a", 0.5066, 0, 0.017], ["Al", "2a", 0.5782, 0, 0.6701], ["Al", "4b", 0.2526, 0.2555, 0.5069], ["Al", "4b", 0.3453, 0.2474, 0.1841], ["N", "2a", 0.219, 0, 0.0078], ["N", "2a", 0.285, 0, 0.6752], ["N", "2a", 0.7011, 0, 0.0124], ["N", "2a", 0.7467, 0, 0.6391], ["N", "4b", 0.0348, 0.2706, 0.1953], ["N", "4b", 0.4445, 0.2547, 0.5126]], "relaxed_in": "r²SCAN", "starting_structure": "an ordered model of a disordered alloy, made by putting other elements into a structure from the Materials Project or the Crystallography Open Database and relaxing it with the learned potential PET-OMat"}, "values": {"net_doping_per_cm3": [1e+18, 1e+19, 1e+20, 1e+21], "seebeck_coefficient_microvolt_per_K": {"300 K": [743, 545, 348, 157], "600 K": [800, 602, 403, 205], "900 K": [836, 637, 439, 241]}, "seebeck_coefficient_with_scattering_by_density_of_states_microvolt_per_K": {"300 K": [686, 488, 291, 112], "600 K": [778, 580, 382, 191], "900 K": [830, 631, 433, 240]}, "seebeck_coefficient_by_axis_microvolt_per_K": {"best conducting": {"300 K": [723, 525, 327, 180], "600 K": [807, 609, 410, 208], "900 K": [825, 627, 428, 227]}, "second": {"300 K": [770, 572, 374, 135], "600 K": [791, 592, 394, 198], "900 K": [842, 644, 446, 252]}, "third": {"300 K": [731, 533, 335, 147], "600 K": [802, 604, 406, 210], "900 K": [851, 653, 455, 259]}}, "conductivity_over_relaxation_time_1e18_per_ohm_m_s": {"300 K": [0.0044, 0.044, 0.43, 3.8], "600 K": [0.0028, 0.028, 0.28, 2.6], "900 K": [0.0021, 0.021, 0.21, 2.0]}, "conductivity_over_relaxation_time_by_axis_1e18_per_ohm_m_s": {"best conducting": {"300 K": [0.0059, 0.059, 0.57, 5.2], "600 K": [0.004, 0.04, 0.39, 3.7], "900 K": [0.003, 0.03, 0.3, 2.8]}, "second": {"300 K": [0.0054, 0.053, 0.53, 4.6], "600 K": [0.0033, 0.033, 0.32, 2.9], "900 K": [0.0025, 0.025, 0.25, 2.3]}, "third": {"300 K": [0.002, 0.02, 0.19, 1.6], "600 K": [0.0012, 0.012, 0.12, 1.1], "900 K": [0.00095, 0.0095, 0.094, 0.89]}}, "fermi_level_below_the_valence_band_top_eV": {"300 K": [-0.17, -0.11, -0.05, 0.02], "600 K": [-0.39, -0.27, -0.15, -0.02], "900 K": [-0.63, -0.45, -0.27, -0.08]}, "conductivity_mass_in_electron_masses": {"300 K": [6.4, 6.4, 6.5, 7.4], "600 K": [10, 10, 10, 11], "900 K": [13, 13, 13, 14]}, "seebeck_mass_in_electron_masses": {"300 K": [6.9, 6.9, 6.9, 6.5], "600 K": [5.4, 5.4, 5.3, 5.0], "900 K": [4.7, 4.7, 4.7, 4.5]}, "highest_power_factor_over_relaxation_time_1e10_W_per_m_K2_s": {"300 K": 9.6, "600 K": 11, "900 K": 12}, "doping_at_that_power_factor_per_cm3": {"300 K": 8e+20, "600 K": 1e+21, "900 K": 1e+21}, "seebeck_coefficient_at_that_power_factor_microvolt_per_K": {"300 K": 179, "600 K": 205, "900 K": 241}, "gap_of_these_bands_eV": 3.78}, "ground_state": {"method": "r²SCAN", "program": "dft", "energy_above_hull_meV_per_atom": 152, "magnetic_order": "none"}, "notes_on_the_results": {"notes": ["The holes are so heavy that they may hop rather than move in bands, which the calculation assumes.", "The bands have a gap of 3.78 eV, against a gap of 3.78 eV without spin–orbit coupling.", "Within 0.3 eV of their top, the valence bands have maxima at the zone-boundary point k = (0.5, 0.5, 0) (2 valleys), at a point near k = (0.86, 0, −0.03) (one valley, with one spin, 0.20 eV lower) and at the zone-boundary point k = (1, 0, 0) (one valley, with one spin, 0.21 eV lower). Here k is in the reciprocal axes of the conventional cell. Valleys with a barrier of under 15 meV between them count as one. Where the coupling parts the spins, a valley that is named for a point may lie beside it.", "The highest power factor is sought among the dopings of 10¹⁷ to 10²¹ per cm³ that give the coefficient the carriers' own sign, and leave the Fermi level within 0.5 eV of the gap. At 600 and 900 K it is still rising at one of those limits."], "on_the_method": {"known_error": "In our only tests with gaps over 1 eV in r²SCAN, on three oxides and TiCoSb, whose gaps reach 2.2 eV, it fell short of all 14 measured coefficients, typically by a third."}}, "run_times": {"this_property": ["r²SCAN+SOC single point with band energies, 3 runs (16 atoms, 45 k-points): from 13 s (bands at 69 k-points) to 20 s (bands at 68 k-points) on 16 vCPUs (AMD EPYC), summing to 47 s.", "BoltzTraP2, band interpolation and Boltzmann transport (16 atoms, 20 bands, 139 irreducible k-points): 12 s on 4 vCPUs (AMD EPYC).", "BoltzTraP2, band interpolation and search for valleys (16 atoms, 20 bands, 139 irreducible k-points): 4 s on 4 vCPUs (AMD EPYC).", "Together these used 14 vCPU-minutes."]}}